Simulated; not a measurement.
{"formula": "Ca2Ir3Ge", "space_group": "R-3m", "property": "Bader charges", "method": {"name": "r²SCAN, with Bader's analysis of the density", "program": "our DFT code", "known_error": "In our tests on over 100 crystals, our DFT code's and VASP's mean charges of an element differed by 0.01 e in the median, and by about 0.3 e at most, in perchlorates, where our DFT code's match a calculation with all the electrons."}, "notes": ["A Bader charge is not an oxidation state: in a salt it's usually smaller, and in an alloy it also counts how the atoms share the space.", "Our own script averages the atoms' charges, and gives any maximum of the density on a bond between two like atoms of a non-metal or metalloid to those atoms.", "Electrons between the atoms, as in an electride, count as an atom's unless the density has a maximum there.", "The values leave out spin–orbit coupling."], "caution": "The crystal's structure or ground state is in some doubt; see the notes after the results.", "values": {"mean_charges_e": {"Ca": 1.35, "Ir": -0.95, "Ge": 0.15}, "mean_basin_volumes_Å3": {"Ca": 12.2, "Ir": 22.1, "Ge": 15.4}}, "structure": {"cell": {"a": 5.496, "c": 12.188}, "sites": [["Ca", "6c", 0, 0, 0.3752], ["Ir", "9d", 0.5, 0, 0.5], ["Ge", "3a", 0, 0, 0]], "relaxed_in": "r²SCAN", "starting_structure": "a calculated one from the Alexandria database"}, "ground_state": {"method": "r²SCAN", "program": "our DFT code", "energy_above_hull_meV_per_atom": 53, "magnetic_order": "none"}, "notes_on_the_results": {"notes": ["The remaining notes are on the crystal's structure and ground state.", "Spin–orbit coupling takes the ground state's density of states at the Fermi level from 0.59 to 0.86 per eV per atom. So large a change may come from a sharp peak, and is then unreliable."]}, "run_times": {"this_property": ["Our DFT code, r²SCAN single point with Bader charges (6 atoms, 1,024 k-points): 17 s on 4 vCPUs (AMD EPYC)."]}}